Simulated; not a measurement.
{"material": "Ge/In₀.₁₂₅Ga₀.₈₇₅As₀.₅₆₂₅P₀.₄₃₇₅ on AlAs₀.₈₇₅P₀.₁₂₅(110)", "family": "junctions between semiconductors of different families", "design": {"substrate": "AlAs0.875P0.125", "face": "110", "first": "Ge", "second": "In0.125Ga0.875As0.5625P0.4375"}, "junction": "Ge/In₀.₁₂₅Ga₀.₈₇₅As₀.₅₆₂₅P₀.₄₃₇₅ on AlAs₀.₈₇₅P₀.₁₂₅(110)", "substrate": "AlAs0.875P0.125", "face": "110", "method": "VASP. Each layer is strained to the substrate's lattice and relaxed in r²SCAN+rVV10. Its band edges are HSE06's, plus the shift that spin–orbit coupling gives the valence edge in r²SCAN. A superlattice of the two, relaxed in r²SCAN, lines them up. An alloy's conduction edge is the centre of its lowest unfolded valley. Its valence edge comes from the centre of its cell's three top levels, split again by the standard three-band formula, with its parents' calculated splitting under this strain and the cell's own strength of spin–orbit coupling.", "check_against_measurements": {"summary": "Against 14 measured junctions between families, the barrier for holes missed by 0.38 eV on average and by up to 0.75. Ten have germanium or its tin alloy as one side, six of them from one laboratory, and all ten steps came out too large in size. Only two join a III–V to a II–VI, and both came out about 0.2 eV too small. The other two, with silicon and copper chloride, came out 0.6 eV too small, and silicon-rich layers were left out of these rules after that was seen. Ten were measured on (001), where the offset depends on the interface's make-up, and all were calculated on (110). Barriers for electrons missed by 0.34 on average, their changes were no better than predicting none, and the gaps weren't scored.", "properties": {"barrier for holes": {"bar": "missed, with values 0.38 eV off on average against a bar of 0.34, though its error in a change is 0.17 where predicting no change has 0.49", "least_change_taken_as_resolved": "0.65 eV"}}, "failed": {"barrier for electrons": "an error in a change of 0.34 eV, against a bar of 0.17 and 0.33 for predicting no change"}}, "limits": "The atoms are at rest and the interfaces abrupt. Each layer is taken as coherent and uniform, whether or not it could be grown so. This method's gaps are mostly too small, by up to about 0.3 eV in cubic III–V compounds, 0.5 in cubic II–VI ones and 0.9 in ZnO, so it can close a narrow gap that is really open. Real interfaces between families mix and dope each other, which is left out. Against the centre of the top levels in cells of 256 atoms, in r²SCAN without spin–orbit coupling, an alloy's valence edge was mostly within 0.04 eV, but up to 0.12 too low in alloys of very unlike anions, whose highest, partly localised level lay up to 0.18 above it. The small cell also mixes the valleys, so the conduction edge can lie 0.3 eV above the cell's lowest level, and is then uncertain by about 0.1.", "definition": "A barrier is the step in energy that a carrier meets in passing from the first layer into the second, as the mean of the superlattice's two interfaces. For electrons it is the second layer's conduction edge less the first's, and for holes the first layer's valence edge less the second's.", "barriers_eV": {"HSE06": {"electrons": 0.123, "holes": 0.709}, "HSE06 with spin–orbit coupling": {"electrons": 0.123, "holes": 0.741}}, "alignment_as_calculated": "of type I, with both carriers in the first layer, though its smaller barrier is near enough to zero for the method's error to change the type", "first_layer": {"material": "Ge", "cell": "four atoms", "unstrained_a_by_Vegards_law_A": 5.65, "mean_strain_in_plane_percent": -0.18, "strain_along_growth_axis_percent": 0.14, "mean_tensile_stress_in_plane_GPa": -0.4, "mean_bond_lengths_A": {"Ge–Ge": 2.445}, "band_gap_eV": {"HSE06": 0.794, "HSE06 with spin–orbit coupling": 0.698}, "HSE06_valleys_above_conduction_edge_eV": {"L": [0.03, 0.03, -0.0, -0.0], "Γ": [0.12], "Δ": [0.25, 0.25, 0.23], "X": [0.45, 0.45, 0.41]}, "r2SCAN_splitting_of_top_two_valence_bands_eV": 0.017, "structure_before_relaxing": {"cell_A": [[3.988, 0.0, 0.0], [0.0, 5.64, 0.0], [0.0, 0.0, 3.999]], "symbols": ["Ge", "Ge", "Ge", "Ge"], "positions_A": [[0.0, 0.0, 1.0], [0.0, 1.41, 3.0], [1.994, 2.82, 3.0], [1.994, 4.23, 1.0]]}, "structure_after_relaxing": {"cell_A": [[3.988, 0.0, 0.0], [0.0, 5.64, 0.0], [0.0, 0.0, 4.001]], "symbols": ["Ge", "Ge", "Ge", "Ge"], "positions_A": [[-0.0, 0.001, 1.0], [0.0, 1.409, 3.0], [1.994, 2.821, 3.0], [1.994, 4.229, 1.0]]}}, "second_layer": {"material": "In0.125Ga0.875As0.5625P0.4375", "cell": "one special quasirandom structure of 32 atoms", "unstrained_a_by_Vegards_law_A": 5.612, "mean_strain_in_plane_percent": 0.5, "strain_along_growth_axis_percent": -0.29, "mean_tensile_stress_in_plane_GPa": 0.9, "mean_bond_lengths_A": {"Ga–As": 2.45, "Ga–P": 2.384, "In–As": 2.584, "In–P": 2.507}, "band_gap_eV": {"HSE06": 1.626, "HSE06 with spin–orbit coupling": 1.563}, "HSE06_valleys_above_conduction_edge_eV": {"Γ": [0.0], "L": [0.23, 0.24, 0.32, 0.3], "Δ": [0.43, 0.43, 0.41], "X": [0.45, 0.45, 0.42]}, "splitting_of_top_two_valence_bands_from_its_parents_under_this_strain_eV": 0.038, "small_cells_own_highest_level_above_the_valence_edge_eV": 0.02, "structure_before_relaxing": {"cell_A": [[7.976, 0.0, 0.0], [0.0, 11.28, 0.0], [0.0, 0.0, 7.913]], "symbols": ["In", "As", "Ga", "As", "Ga", "P", "Ga", "P", "Ga", "As", "Ga", "P", "Ga", "P", "Ga", "P", "Ga", "As", "Ga", "As", "Ga", "As", "In", "As", "Ga", "As", "Ga", "As", "Ga", "P", "Ga", "P"], "positions_A": [[0.0, 0.0, 0.989], [0.0, 1.41, 2.967], [1.994, 2.82, 2.967], [1.994, 4.23, 0.989], [0.0, 0.0, 4.946], [0.0, 1.41, 6.924], [1.994, 2.82, 6.924], [1.994, 4.23, 4.946], [0.0, 5.64, 0.989], [0.0, 7.05, 2.967], [1.994, 8.46, 2.967], [1.994, 9.87, 0.989], [0.0, 5.64, 4.946], [0.0, 7.05, 6.924], [1.994, 8.46, 6.924], [1.994, 9.87, 4.946], [3.988, 0.0, 0.989], [3.988, 1.41, 2.967], [5.982, 2.82, 2.967], [5.982, 4.23, 0.989], [3.988, 0.0, 4.946], [3.988, 1.41, 6.924], [5.982, 2.82, 6.924], [5.982, 4.23, 4.946], [3.988, 5.64, 0.989], [3.988, 7.05, 2.967], [5.982, 8.46, 2.967], [5.982, 9.87, 0.989], [3.988, 5.64, 4.946], [3.988, 7.05, 6.924], [5.982, 8.46, 6.924], [5.982, 9.87, 4.946]]}, "structure_after_relaxing": {"cell_A": [[7.976, 0.0, 0.0], [0.0, 11.28, 0.0], [0.0, 0.0, 7.913]], "symbols": ["In", "As", "Ga", "As", "Ga", "P", "Ga", "P", "Ga", "As", "Ga", "P", "Ga", "P", "Ga", "P", "Ga", "As", "Ga", "As", "Ga", "As", "In", "As", "Ga", "As", "Ga", "As", "Ga", "P", "Ga", "P"], "positions_A": [[0.064, -0.026, 0.963], [0.006, 1.478, 3.072], [2.005, 2.89, 3.032], [1.987, 4.245, 0.963], [0.022, -0.07, 4.971], [0.113, 1.386, 6.81], [1.973, 2.825, 6.853], [2.001, 4.27, 4.969], [0.016, 5.72, 0.954], [0.028, 7.096, 2.982], [2.004, 8.51, 2.985], [2.076, 9.75, 0.982], [0.066, 5.675, 4.978], [0.016, 7.078, 6.907], [2.009, 8.433, 6.903], [1.99, 9.836, 4.95], [3.922, -0.076, 1.001], [3.971, 1.391, 2.984], [5.962, 2.852, 2.988], [5.984, 4.331, 1.051], [3.974, -0.111, 4.941], [3.882, 1.304, 6.915], [6.006, 2.772, 6.91], [5.974, 4.356, 4.887], [3.968, 5.712, 0.948], [3.962, 7.073, 2.997], [5.976, 8.47, 3.037], [5.903, 9.779, 0.972], [3.921, 5.665, 4.988], [3.973, 7.059, 6.895], [5.97, 8.39, 6.859], [5.993, 9.858, 4.969]]}}, "superlattice_before_relaxing": {"cell_A": [[7.976, 0.0, 0.0], [0.0, 11.28, 0.0], [0.0, 0.0, 31.829]], "symbols": ["Ge", "Ge", "Ge", "Ge", "Ge", "Ge", "Ge", "Ge", "Ge", "Ge", "Ge", "Ge", "Ge", "Ge", "Ge", "Ge", "Ge", "Ge", "Ge", "Ge", "Ge", "Ge", "Ge", "Ge", "Ge", "Ge", "Ge", "Ge", "Ge", "Ge", "Ge", "Ge", "Ge", "Ge", "Ge", "Ge", "Ge", "Ge", "Ge", "Ge", "Ge", "Ge", "Ge", "Ge", "Ge", "Ge", "Ge", "Ge", "Ge", "Ge", "Ge", "Ge", "Ge", "Ge", "Ge", "Ge", "Ge", "Ge", "Ge", "Ge", "Ge", "Ge", "Ge", "Ge", "In", "As", "Ga", "As", "Ga", "P", "Ga", "P", "Ga", "As", "Ga", "P", "Ga", "P", "Ga", "P", "Ga", "As", "Ga", "As", "Ga", "As", "In", "As", "Ga", "As", "Ga", "As", "Ga", "P", "Ga", "P", "In", "As", "Ga", "As", "Ga", "P", "Ga", "P", "Ga", "As", "Ga", "P", "Ga", "P", "Ga", "P", "Ga", "As", "Ga", "As", "Ga", "As", "In", "As", "Ga", "As", "Ga", "As", "Ga", "P", "Ga", "P"], "positions_A": [[0.0, 0.001, 1.0], [0.0, 1.409, 3.0], [1.994, 2.821, 3.0], [1.994, 4.229, 1.0], [0.0, 0.001, 5.001], [0.0, 1.409, 7.001], [1.994, 2.821, 7.001], [1.994, 4.229, 5.001], [0.0, 0.001, 9.001], [0.0, 1.409, 11.002], [1.994, 2.821, 11.002], [1.994, 4.229, 9.001], [0.0, 0.001, 13.002], [0.0, 1.409, 15.002], [1.994, 2.821, 15.002], [1.994, 4.229, 13.002], [0.0, 5.641, 1.0], [0.0, 7.049, 3.0], [1.994, 8.461, 3.0], [1.994, 9.869, 1.0], [0.0, 5.641, 5.001], [0.0, 7.049, 7.001], [1.994, 8.461, 7.001], [1.994, 9.869, 5.001], [0.0, 5.641, 9.001], [0.0, 7.049, 11.002], [1.994, 8.461, 11.002], [1.994, 9.869, 9.001], [0.0, 5.641, 13.002], [0.0, 7.049, 15.002], [1.994, 8.461, 15.002], [1.994, 9.869, 13.002], [3.988, 0.001, 1.0], [3.988, 1.409, 3.0], [5.982, 2.821, 3.0], [5.982, 4.229, 1.0], [3.988, 0.001, 5.001], [3.988, 1.409, 7.001], [5.982, 2.821, 7.001], [5.982, 4.229, 5.001], [3.988, 0.001, 9.001], [3.988, 1.409, 11.002], [5.982, 2.821, 11.002], [5.982, 4.229, 9.001], [3.988, 0.001, 13.002], [3.988, 1.409, 15.002], [5.982, 2.821, 15.002], [5.982, 4.229, 13.002], [3.988, 5.641, 1.0], [3.988, 7.049, 3.0], [5.982, 8.461, 3.0], [5.982, 9.869, 1.0], [3.988, 5.641, 5.001], [3.988, 7.049, 7.001], [5.982, 8.461, 7.001], [5.982, 9.869, 5.001], [3.988, 5.641, 9.001], [3.988, 7.049, 11.002], [5.982, 8.461, 11.002], [5.982, 9.869, 9.001], [3.988, 5.641, 13.002], [3.988, 7.049, 15.002], [5.982, 8.461, 15.002], [5.982, 9.869, 13.002], [0.064, 11.254, 16.965], [0.006, 1.478, 19.074], [2.005, 2.89, 19.035], [1.987, 4.245, 16.965], [0.022, 11.21, 20.973], [0.113, 1.386, 22.813], [1.973, 2.825, 22.855], [2.001, 4.27, 20.971], [0.016, 5.72, 16.956], [0.028, 7.096, 18.984], [2.004, 8.51, 18.988], [2.076, 9.75, 16.984], [0.066, 5.675, 20.98], [0.016, 7.078, 22.909], [2.009, 8.433, 22.905], [1.99, 9.836, 20.952], [3.922, 11.204, 17.004], [3.971, 1.391, 18.986], [5.962, 2.852, 18.99], [5.984, 4.331, 17.053], [3.974, 11.169, 20.943], [3.882, 1.304, 22.917], [6.006, 2.772, 22.912], [5.974, 4.356, 20.889], [3.968, 5.712, 16.95], [3.962, 7.073, 18.999], [5.976, 8.47, 19.039], [5.903, 9.779, 16.974], [3.921, 5.665, 20.99], [3.973, 7.059, 22.897], [5.97, 8.39, 22.862], [5.993, 9.858, 20.971], [0.064, 11.254, 24.878], [0.006, 1.478, 26.987], [2.005, 2.89, 26.948], [1.987, 4.245, 24.878], [0.022, 11.21, 28.887], [0.113, 1.386, 30.726], [1.973, 2.825, 30.768], [2.001, 4.27, 28.884], [0.016, 5.72, 24.87], [0.028, 7.096, 26.898], [2.004, 8.51, 26.901], [2.076, 9.75, 24.898], [0.066, 5.675, 28.894], [0.016, 7.078, 30.822], [2.009, 8.433, 30.819], [1.99, 9.836, 28.865], [3.922, 11.204, 24.917], [3.971, 1.391, 26.899], [5.962, 2.852, 26.903], [5.984, 4.331, 24.967], [3.974, 11.169, 28.856], [3.882, 1.304, 30.83], [6.006, 2.772, 30.825], [5.974, 4.356, 28.803], [3.968, 5.712, 24.863], [3.962, 7.073, 26.912], [5.976, 8.47, 26.953], [5.903, 9.779, 24.888], [3.921, 5.665, 28.903], [3.973, 7.059, 30.811], [5.97, 8.39, 30.775], [5.993, 9.858, 28.885]]}, "superlattice_after_relaxing": {"cell_A": [[7.976, 0.0, 0.0], [0.0, 11.28, 0.0], [0.0, 0.0, 31.829]], "symbols": ["Ge", "Ge", "Ge", "Ge", "Ge", "Ge", "Ge", "Ge", "Ge", "Ge", "Ge", "Ge", "Ge", "Ge", "Ge", "Ge", "Ge", "Ge", "Ge", "Ge", "Ge", "Ge", "Ge", "Ge", "Ge", "Ge", "Ge", "Ge", "Ge", "Ge", "Ge", "Ge", "Ge", "Ge", "Ge", "Ge", "Ge", "Ge", "Ge", "Ge", "Ge", "Ge", "Ge", "Ge", "Ge", "Ge", "Ge", "Ge", "Ge", "Ge", "Ge", "Ge", "Ge", "Ge", "Ge", "Ge", "Ge", "Ge", "Ge", "Ge", "Ge", "Ge", "Ge", "Ge", "In", "As", "Ga", "As", "Ga", "P", "Ga", "P", "Ga", "As", "Ga", "P", "Ga", "P", "Ga", "P", "Ga", "As", "Ga", "As", "Ga", "As", "In", "As", "Ga", "As", "Ga", "As", "Ga", "P", "Ga", "P", "In", "As", "Ga", "As", "Ga", "P", "Ga", "P", "Ga", "As", "Ga", "P", "Ga", "P", "Ga", "P", "Ga", "As", "Ga", "As", "Ga", "As", "In", "As", "Ga", "As", "Ga", "As", "Ga", "P", "Ga", "P"], "positions_A": [[0.026, 0.01, 0.995], [-0.001, 1.513, 2.945], [1.994, 2.931, 2.963], [1.982, 4.267, 0.911], [-0.004, 0.106, 4.955], [-0.002, 1.507, 6.96], [1.994, 2.917, 6.987], [1.996, 4.316, 4.98], [-0.0, 0.095, 8.952], [-0.002, 1.497, 10.947], [1.992, 2.912, 10.995], [1.994, 4.325, 8.992], [0.001, 0.103, 12.947], [0.003, 1.526, 14.912], [2.014, 2.889, 14.955], [2.004, 4.346, 12.987], [0.02, 5.74, 0.978], [0.007, 7.154, 2.982], [1.992, 8.557, 3.021], [1.99, 9.84, 0.959], [-0.003, 5.723, 4.971], [0.001, 7.143, 6.97], [1.993, 8.561, 6.996], [1.994, 9.979, 5.001], [0.0, 5.741, 8.98], [-0.001, 7.144, 10.986], [1.989, 8.56, 11.015], [1.991, 9.963, 9.004], [0.004, 5.751, 12.995], [0.008, 7.089, 15.044], [2.014, 8.5, 15.016], [1.995, 9.967, 13.029], [3.971, -0.023, 1.031], [3.989, 1.508, 2.958], [5.981, 2.94, 3.012], [5.988, 4.357, 1.036], [3.991, 0.109, 4.973], [3.988, 1.504, 6.983], [5.98, 2.915, 7.017], [5.98, 4.312, 5.023], [3.987, 0.094, 8.982], [3.989, 1.501, 10.982], [5.984, 2.917, 10.999], [5.981, 4.33, 9.005], [3.986, 0.101, 12.986], [3.979, 1.435, 15.027], [5.957, 2.875, 14.936], [5.972, 4.347, 12.987], [3.964, 5.723, 0.967], [3.981, 7.152, 2.966], [5.985, 8.56, 2.978], [5.992, 9.876, 0.921], [3.99, 5.728, 4.962], [3.986, 7.144, 6.963], [5.981, 8.557, 6.982], [5.98, 9.966, 4.98], [3.986, 5.743, 8.971], [3.988, 7.159, 10.965], [5.986, 8.563, 11.0], [5.983, 9.963, 8.989], [3.985, 5.758, 12.957], [3.985, 7.059, 15.016], [5.969, 8.472, 14.975], [5.981, 9.966, 13.016], [0.049, 11.253, 16.954], [0.014, 1.372, 19.134], [2.007, 2.777, 19.085], [1.995, 4.185, 17.05], [0.027, 11.106, 21.022], [0.115, 1.29, 22.855], [1.971, 2.732, 22.873], [2.0, 4.186, 20.997], [0.0, 5.62, 16.989], [0.026, 7.003, 19.011], [2.009, 8.424, 18.981], [2.084, 9.762, 17.015], [0.069, 5.596, 21.01], [0.015, 6.986, 22.94], [2.011, 8.334, 22.916], [1.992, 9.731, 20.964], [3.938, 11.231, 16.969], [3.97, 1.293, 19.031], [5.967, 2.725, 18.98], [5.983, 4.178, 17.003], [3.974, 11.066, 20.973], [3.883, 1.216, 22.933], [6.009, 2.686, 22.888], [5.979, 4.274, 20.855], [3.99, 5.622, 16.989], [3.967, 6.977, 19.036], [5.974, 8.372, 19.07], [5.897, 9.766, 17.049], [3.922, 5.577, 21.026], [3.977, 6.963, 22.934], [5.971, 8.298, 22.883], [5.994, 9.763, 20.997], [0.061, 11.17, 24.934], [0.007, 1.393, 27.05], [2.005, 2.801, 26.956], [1.986, 4.151, 24.892], [0.019, 11.101, 28.937], [0.101, 1.242, 30.829], [1.942, 2.753, 30.811], [1.99, 4.164, 28.893], [0.016, 5.622, 24.891], [0.028, 7.004, 26.911], [2.006, 8.416, 26.885], [2.076, 9.663, 24.894], [0.06, 5.571, 28.897], [0.007, 7.014, 30.802], [1.992, 8.387, 30.807], [1.989, 9.742, 28.836], [3.921, 11.116, 24.932], [3.968, 1.302, 26.914], [5.959, 2.76, 26.905], [5.987, 4.229, 24.961], [3.974, 11.067, 28.859], [3.893, 1.266, 30.798], [6.035, 2.722, 30.885], [5.976, 4.249, 28.81], [3.97, 5.61, 24.892], [3.96, 6.97, 26.939], [5.972, 8.371, 26.949], [5.901, 9.692, 24.899], [3.921, 5.559, 28.936], [3.979, 7.021, 30.812], [5.983, 8.379, 30.804], [5.99, 9.763, 28.865]]}, "run_times": ["r²SCAN+rVV10 relaxation of a strained layer in VASP, 2 runs (4 to 32 atoms): 109 to 1,444 s each on 16 vCPUs (AMD EPYC, Intel Xeon).", "r²SCAN and HSE06 levels of a strained layer in VASP, 2 runs (4 to 32 atoms): 199 to 1,819 s each on 16 vCPUs (Intel Xeon).", "r²SCAN levels of a strained layer, without and with spin–orbit coupling, in VASP, 2 runs (4 to 32 atoms): 61 to 569 s each on 16 vCPUs (AMD EPYC, Intel Xeon).", "r²SCAN relaxation of the superlattice in VASP (128 atoms): 2,056 s on 60 vCPUs (AMD EPYC)."]}